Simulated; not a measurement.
{"formula": "NiRe2O8", "space_group": "C2/m", "property": "electronic permittivity and Born charges", "method": {"name": "HSE06 perturbation theory, with the ions held, on the structure from r²SCAN+U+rVV10 (U = 2.4 eV on Ni), in its magnetic order and averaged over that order's domains", "program": "dft", "known_error": "In our tests of HSE06 on 15 magnetic insulators, beside four in which it gave no value or didn't finish, the electronic permittivity was typically 6% from the measured one, and no crystal's mean error was much over 10%, except in two compounds of Eu, whose values were 20 and 51% too high, but no tested crystal was made of layers or chains."}, "notes": ["The indices and the reflectance, at normal incidence, hold well below the gap and above the vibrations, and the polarisability is by Clausius and Mossotti's relation. A single permittivity is a mean over directions, and the single index and the reflectance follow from the mean electronic permittivity. The principal indices are listed lowest first, and the birefringence is their spread.", "Tensors have x along a and y in the plane of a and b, and a Born tensor is that of the atom at its site's listed position, with a row for each direction of the field. An element's sites are numbered in the structure's order.", "The structure's stability wasn't tested in HSE06.", "The values leave out spin–orbit coupling.", "The remaining notes are on the crystal's structure and ground state.", "In our tests on oxides of divalent Mn or Ni, the gap in r²SCAN with a U was mostly too narrow, by up to 1.8 eV.", "r²SCAN+U+rVV10 can choose the wrong magnetic order, or give one to a crystal that really has none."], "caution": "The crystal's structure or ground state is in some doubt; see the notes after the results.", "values": {"electronic_permittivity": 3.27, "refractive_index": 1.81, "principal_refractive_indices": [1.756, 1.831, 1.833], "birefringence": 0.077, "reflectance_below_the_gap": 0.083, "electronic_polarisability_Å3_per_formula_unit": 16.1, "electronic_permittivity_tensor": [[3.34, 0, 0.05], [0, 3.36, 0], [0.05, 0, 3.1]], "born_charges_e": [{"site": "Ni", "mean": 2.88, "tensor": [[3.09, 0, 0.4], [0, 3.2, 0], [-0.18, 0, 2.36]]}, {"site": "Re", "mean": 3.91, "tensor": [[4.05, 0, -0.13], [0, 3.98, 0], [0.33, 0, 3.71]]}, {"site": "O1", "mean": -1.39, "tensor": [[-2.79, 0, -0.61], [0, -0.65, 0], [-0.48, 0, -0.74]]}, {"site": "O2", "mean": -1.12, "tensor": [[-0.77, 0, -0.28], [0, -0.46, 0], [-0.48, 0, -2.11]]}, {"site": "O3", "mean": -1.42, "tensor": [[-1.02, -0.77, 0.41], [-0.76, -2.23, 0.92], [0.36, 0.79, -1.02]]}]}, "structure": {"cell": {"a": 9.624, "b": 5.747, "c": 5.658, "beta": 91.65}, "sites": [["Ni", "2a", 0, 0, 0], ["Re", "4i", 0.3277, 0, 0.294], ["O", "4i", 0.1483, 0, 0.2579], ["O", "4i", 0.3623, 0, 0.5924], ["O", "8j", 0.1069, 0.2506, 0.8335]], "relaxed_in": "r²SCAN+U+rVV10 (U = 2.4 eV on Ni)", "starting_structure": "a calculated one from the Materials Project"}, "ground_state": {"method": "r²SCAN+U+rVV10", "program": "dft", "energy_above_hull_meV_per_atom": 0, "magnetic_order": "ferromagnetic", "kind_of_order_is_decided_in_this_method": false}, "notes_on_the_results": {"notes": ["Light that passes straight through the layers has indices of 1.828 and 1.833, which differ by 0.005.", "The remaining notes are on the crystal's structure and ground state.", "The crystal's relaxation began in space group P-3 with 11 atoms in the primitive cell, and didn't keep that symmetry.", "The magnetic order is undecided, since an order that lay near or below parallel spins in rougher runs has no final run on this structure."]}, "run_times": {"this_property": ["HSE06 single point (11 atoms, 3×3×3 k-mesh, spin-polarised): 18 s on 16 vCPUs (AMD EPYC).", "HSE06 DFPT permittivity and Born charges with their ground state (11 atoms, 3×3×3 k-mesh, further k-points of its own for the field's response, spin-polarised): 2.9 min on 16 vCPUs (AMD EPYC).", "Together these used 50 vCPU-minutes."]}}